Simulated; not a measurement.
{"formula": "MnTe2O5", "space_group": "Pbcn", "property": "electric field gradients and quadrupole couplings", "method": {"name": "r²SCAN+U (U = 1.7 eV on Mn)", "program": "dft", "known_error": "In our tests on 74 crystals, none a known magnet or with a U, 83 quadrupole couplings lay typically 10% from the measured ones, but small ones can be far off, and in four salts with nearly degenerate d orbitals Fe's Mössbauer splittings were mostly 1.6 to 3 times too large."}, "notes": ["The gradients are for atoms at rest. Vzz is the tensor's principal value of largest size. A coupling is the size of eQVzz/h, for the isotope's tabulated quadrupole moment Q (Stone, IAEA, INDC(NDS)-0833, 2021). A site's number counts its element's sites in the structure's order.", "Spin–orbit coupling is left out, which can move the gradients at and beside Te. In our tests it moved some heavy elements' by next to nothing, and Bi's in Bi₂Se₃ by over half.", "The gradients are those of the magnetic state, whose order, uneven filling of the orbitals or slight distortion can give a site a gradient or an asymmetry that the structure's symmetry forbids. Where it makes a site's atoms differ, the largest is given. An NQR line leaves out the hyperfine field of that order, which would split it.", "The remaining notes are on the crystal's structure and ground state.", "A real form can lie above another if it is made at high pressure or temperature. DFT can also misrank two forms, as r²SCAN puts rutile above anatase, and hcp Co above bcc.", "In our tests on oxides of divalent Mn or Ni, the gap in r²SCAN with a U was mostly too narrow, by up to 1.8 eV.", "r²SCAN+U can choose the wrong magnetic order, or give one to a crystal that really has none."], "structure": {"cell": {"a": 7.362, "b": 10.95, "c": 6.164}, "sites": [["Mn", "4c", 0, 0.0572, 0.25], ["Te", "8d", 0.1316, 0.3445, 0.0163], ["O", "4c", 0, 0.4347, 0.25], ["O", "8d", 0.1554, 0.0656, 0.5488], ["O", "8d", 0.1935, 0.2101, 0.1876]], "relaxed_in": "r²SCAN+U (U = 1.7 eV on Mn)", "starting_structure": "a measured one from the Crystallography Open Database"}, "values": {"sites": {"Mn": {"Vzz_1e21_V_per_m2": -1.62, "asymmetry": 0.18, "Vzz_axis": "towards a neighbouring O", "isotope": "55Mn", "quadrupole_coupling_size_MHz": 12.9, "highest_NQR_line_MHz": 3.85}, "Te": {"Vzz_1e21_V_per_m2": -48.3, "asymmetry": 0.54}, "O1": {"Vzz_1e21_V_per_m2": 10.3, "asymmetry": 0.79, "isotope": "17O", "quadrupole_coupling_size_MHz": 6.4, "highest_NQR_line_MHz": 1.75}, "O2": {"Vzz_1e21_V_per_m2": 11.7, "asymmetry": 0.22, "isotope": "17O", "quadrupole_coupling_size_MHz": 7.24, "highest_NQR_line_MHz": 2.15}, "O3": {"Vzz_1e21_V_per_m2": 11.1, "asymmetry": 0.25, "isotope": "17O", "quadrupole_coupling_size_MHz": 6.87, "highest_NQR_line_MHz": 2.04}}}, "ground_state": {"method": "r²SCAN+U", "program": "dft", "energy_above_hull_meV_per_atom": 13, "magnetic_order": "antiferromagnetic"}, "notes_on_the_results": {"notes": ["By Löwdin's projections, Mn's d orbitals hold 5.20 electrons, and dxy + dx²−y² − (dxz + dyz)/2 − dz² is −0.01, with z along the axis of Vzz. These counts move charge from anions to cations, so they compare only between sites with like neighbours, and to about 0.03 electron. A positive imbalance makes Vzz more positive, but uneven p orbitals, which aren't counted, often outweigh it.", "The remaining notes are on the crystal's structure and ground state.", "Another structure of this formula, a measured one (COD 9009835) in space group P4_2/nbc, lies 10 meV per atom below the crystal."]}, "run_times": {"this_property": ["r²SCAN+U single point with electric field gradients (32 atoms, 90 k-points, spin-polarised): 55 s on 16 vCPUs (AMD EPYC).", "r²SCAN+U single point (32 atoms, 90 k-points, spin-polarised): 65 s on 16 vCPUs (AMD EPYC).", "Together these used 32 vCPU-minutes."]}}